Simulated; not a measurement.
{"formula": "K3ErV2O8", "space_group": "P-3m1", "property": "Seebeck coefficient against doping and temperature", "of": {"carriers": "holes"}, "method": {"name": "Boltzmann equation at a constant relaxation time, on r²SCAN's bands with spin–orbit coupling", "program": "VASP 6.6.1 and BoltzTraP2 26.3.1", "known_error": "In our only tests with gaps over 1 eV in r²SCAN, on three oxides and TiCoSb, whose gaps reach 2.2 eV, it fell short of all 14 measured coefficients, typically by a third."}, "notes": ["The bands are VASP's, with its own PAW files, since our DFT code can't give spin–orbit coupling with the PAW files that we made to hold 4f in the core. So their gap without the coupling can differ from the ground state's.", "BoltzTraP2 interpolated the bands from 96 k-points that symmetry leaves distinct, and misses further points near the edges by about 3 meV.", "Each mass is that of one parabolic band with as many holes and the same conductivity or Seebeck coefficient.", "The values without an axis are for grains of all orientations side by side.", "While one sign of carrier conducts, the coefficient depends on how the relaxation time changes with energy, and not on its length. The second set of values has scattering in proportion to the density of states, which in doped crystals missed measurements by more, nearly always falling short, and sometimes had the wrong sign.", "Doping only moves the Fermi level in the static crystal's bands, which is crude at 10²¹ per cm³. Phonon drag and polarons are left out, and whether the crystal can be so doped or so heated isn't calculated.", "The remaining notes are on the crystal's structure and ground state.", "Er is calculated as trivalent, with its 4f electrons held in the core, so their moment and levels are left out. Its PAW file is pslibrary's, regenerated with an added f projector that was set by agreement with VASP.", "The gap in r²SCAN is usually too narrow, but the 4f levels that are left out, above all Pr's and Tb's, can really lie inside a wide gap, and make the real one narrower still."], "caution": "Some of these results are doubtful; see the notes after them.", "structure": {"cell": {"a": 5.888, "c": 7.501}, "sites": [["K", "1a", 0, 0, 0], ["K", "2d", "1/3", "2/3", 0.3181], ["Er", "1b", 0, 0, 0.5], ["V", "2d", "1/3", "2/3", 0.759], ["O", "2d", "1/3", "2/3", 0.9782], ["O", "6i", 0.1743, 0.8257, 0.6769]], "relaxed_in": "r²SCAN", "starting_structure": "a calculated one from the Open Quantum Materials Database"}, "values": {"net_doping_per_cm3": [1e+18, 1e+19, 1e+20, 1e+21], "seebeck_coefficient_microvolt_per_K": {"300 K": [762, 564, 366, 173], "600 K": [821, 622, 424, 226], "900 K": [854, 655, 457, 259]}, "seebeck_coefficient_with_scattering_by_density_of_states_microvolt_per_K": {"300 K": [713, 515, 318, 138], "600 K": [793, 595, 397, 202], "900 K": [836, 638, 440, 243]}, "seebeck_coefficient_by_axis_microvolt_per_K": {"a": {"300 K": [765, 567, 369, 176], "600 K": [826, 627, 429, 231], "900 K": [859, 660, 462, 264]}, "c": {"300 K": [756, 557, 360, 165], "600 K": [809, 610, 412, 213], "900 K": [840, 642, 443, 244]}}, "conductivity_over_relaxation_time_1e18_per_ohm_m_s": {"300 K": [0.0086, 0.086, 0.86, 8.1], "600 K": [0.0063, 0.063, 0.63, 5.9], "900 K": [0.0049, 0.049, 0.49, 4.6]}, "conductivity_over_relaxation_time_by_axis_1e18_per_ohm_m_s": {"a": {"300 K": [0.009, 0.09, 0.89, 8.4], "600 K": [0.0068, 0.068, 0.67, 6.4], "900 K": [0.0054, 0.054, 0.53, 5.1]}, "c": {"300 K": [0.008, 0.08, 0.79, 7.3], "600 K": [0.0054, 0.054, 0.54, 5.0], "900 K": [0.0039, 0.039, 0.39, 3.7]}}, "fermi_level_below_the_valence_band_top_eV": {"300 K": [-0.17, -0.11, -0.05, 0.02], "600 K": [-0.39, -0.28, -0.16, -0.03], "900 K": [-0.64, -0.46, -0.28, -0.09]}, "conductivity_mass_in_electron_masses": {"300 K": [3.3, 3.3, 3.3, 3.5], "600 K": [4.5, 4.5, 4.5, 4.7], "900 K": [5.8, 5.8, 5.8, 6.1]}, "seebeck_mass_in_electron_masses": {"300 K": [8.0, 8.0, 8.0, 7.5], "600 K": [6.3, 6.3, 6.3, 6.0], "900 K": [5.4, 5.4, 5.4, 5.2]}, "highest_power_factor_over_relaxation_time_1e10_W_per_m_K2_s": {"300 K": 24, "600 K": 30, "900 K": 31}, "doping_at_that_power_factor_per_cm3": {"300 K": 1e+21, "600 K": 1e+21, "900 K": 1e+21}, "seebeck_coefficient_at_that_power_factor_microvolt_per_K": {"300 K": 176, "600 K": 226, "900 K": 259}, "gap_of_these_bands_eV": 3.76}, "ground_state": {"method": "r²SCAN", "program": "our DFT code", "energy_above_hull_meV_per_atom": 0, "magnetic_order_without_4f_moments": "none"}, "notes_on_the_results": {"notes": ["The bands have a gap of 3.76 eV, against a gap of 3.79 eV without spin–orbit coupling. The 4f electrons of Er are held in the core. That leaves out their moments, which would scatter the carriers, and their levels, which may lie in the gap and trap them.", "Within 0.3 eV of their top, the valence bands have maxima at M (3 valleys), at A (one valley, 0.07 eV lower), at A (one valley, 0.14 eV lower) and at Γ (one valley, shared by 2 bands, 0.21 eV lower). Valleys with a barrier of under 15 meV between them count as one.", "The highest power factor is sought among the dopings of 10¹⁷ to 10²¹ per cm³ that give the coefficient the carriers' own sign, and leave the Fermi level within 0.5 eV of the gap. At 600 and 900 K it is still rising at one of those limits."]}, "run_times": {"this_property": ["VASP, r²SCAN single point, 2 runs (14 atoms): 67 s (18 k-points, light settings) and 4.0 min (100 k-points) on 4 vCPUs.", "VASP, r²SCAN single point with band energies (14 atoms, 48 k-points, bands at 64 k-points): 14 min on 4 vCPUs (AMD EPYC).", "VASP, r²SCAN+SOC single point with band energies, 2 runs (14 atoms, 48 k-points): 10 min (bands at 31 k-points) and 44 min (bands at 105 k-points) on 16 vCPUs.", "BoltzTraP2, band interpolation and Boltzmann transport (14 atoms, 13 bands, 96 irreducible k-points): 7 s on 4 vCPUs (AMD EPYC).", "BoltzTraP2, band interpolation and search for valleys (14 atoms, 13 bands, 96 irreducible k-points): 3 s on 4 vCPUs (AMD EPYC).", "Together these used 16 vCPU-hours."]}}